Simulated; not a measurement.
{"formula": "CsRuV2O8", "space_group": "C2/m", "property": "magnetic ground state among collinear orders", "method": {"name": "r²SCAN", "program": "dft", "known_error": "On insulators without a U in our tests, it told rightly whether a magnet has a net moment or is an antiferromagnet in 124 of 135, missed measured ordered moments by 0.4 μB on average, and gave an order to 9 of 22 that really have none. Its competing phases and elements may have used any of our builds. Put on one zero, their energies agreed within 0.13 meV per atom in nine of ten, but about one magnetic run in fifty ended in another state."}, "notes": ["The moments are spins alone, and a site's is that within a sphere whose radius is about 0.4 of its atom's shortest bond. That holds only a third to three quarters of a 4d or 5d ion's spin.", "A label such as O1 counts that element's sites, in the structure's order."], "caution": "Some of these results are doubtful; see the notes after them.", "values": {"magnetic_order": "antiferromagnetic", "kind_of_order_is_decided_in_this_method": true, "net_moment_μB_per_formula_unit": 0.0, "site_moments_μB": {"Ru": [1.47, -1.47], "O1": [0.08, -0.08], "O3": [0.09, -0.09]}, "list_of_orders": [{"order": "the ground state's order (spins opposed in half of the Ru–Ru pairs at 5.24 Å and all at 8.48 Å)", "energy_meV_per_magnetic_atom": -38}, {"order": "spins opposed in half of the Ru–Ru pairs at 5.24 Å and none at 8.48 Å", "energy_meV_per_magnetic_atom": -38}, {"order": "spins opposed in all of the Ru–Ru pairs at 5.24 Å and all at 8.48 Å", "energy_meV_per_magnetic_atom": -26}, {"order": "spins opposed in all of the Ru–Ru pairs at 5.24 Å and none at 8.48 Å", "energy_meV_per_magnetic_atom": -26}, {"order": "parallel spins", "energy_meV_per_magnetic_atom": 0}]}, "structure": {"cell": {"a": 8.908, "b": 5.578, "c": 8.486, "beta": 94.77}, "sites": [["Cs", "2a", 0, 0, 0], ["Ru", "2c", 0, 0, 0.5], ["V", "4i", 0.3704, 0, 0.6839], ["O", "4i", 0.214, 0, 0.5499], ["O", "4i", 0.3251, 0, 0.8645], ["O", "8j", 0.0213, 0.2416, 0.3415]], "relaxed_in": "r²SCAN", "starting_structure": "a calculated one from the Open Quantum Materials Database"}, "ground_state": {"method": "r²SCAN", "program": "dft", "energy_above_hull_meV_per_atom": 9}, "notes_on_the_results": {"notes": ["By their coarse meshes of k-points, the list's energies can be several meV off.", "Spins are opposed in half of the Ru–Ru pairs at 5.25 Å and in all at 5.58 Å. The spins form alternating (1 1 −1) layers, 4.2 Å apart.", "This is the lowest state found from seven collinear starts. The list's distances and energies, per Ru, are from rougher runs with fewer k-points, on the structure relaxed from parallel spins. With the two compared states relaxed and with the full k-points, this state lies 41 meV per Ru below parallel spins. The list leaves out further states, from −0.4 up.", "In its magnetic order, a distortion shifts atoms by up to 0.02 Å, which is averaged out in the structure that is given.", "Without a U, the gap in r²SCAN of a compound with moments on an open d shell can be several times too narrow.", "The ground state leaves out spin–orbit coupling, which is strong on Ru, and can change or remove the moments, and with them the order and any gap."]}}